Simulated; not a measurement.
{"formula": "CaMnAs2", "space_group": "Fmm2", "property": "relaxed structure and formation energy", "method": {"name": "r²SCAN", "program": "dft", "known_error": "On magnetic metals in our tests, it missed measured formation enthalpies by 0.08 eV per atom and volumes by 2% on average. Its competing phases and elements may have used any of our builds. Put on one zero, their energies agreed within 0.13 meV per atom in nine of ten, but about one magnetic run in fifty ended in another state."}, "notes": ["A learned potential took the relaxation's first steps, and DFT finished it. No distortion of lower symmetry was looked for, except any that an order of spins or orbitals brings, so the crystal may be unstable against one.", "The hull is built from a list of measured and predicted phases of these elements, in the same method. Most of those were relaxed by a learned potential and then loosely by DFT, which in a few left the potential's cell as it was.", "In our tests the cohesive energies of 22 transition metals missed by 0.4 eV per atom on average, and a compound carries its elements' errors in proportion.", "A label such as As1 counts that element's sites, in the structure's order.", "r²SCAN can give a metal moments that are too large, or that the real one lacks, and can choose the wrong order."], "caution": "Some of these results are doubtful; see the notes after them.", "values": {"formation_energy_eV_per_atom": -0.895, "energy_above_hull_meV_per_atom": 9, "cohesive_energy_eV_per_atom": 3.66, "band_gap_eV": 0.0, "states_at_fermi_level_per_eV_per_atom": 0.05, "unenhanced_sommerfeld_coefficient_mJ_per_K2_per_mol_of_atoms": 0.11, "density_g_per_cm3": 4.79, "volume_Å3_per_atom": 21.22, "magnetic_order": "antiferromagnetic", "kind_of_order_is_decided_in_this_method": true, "net_moment_μB_per_formula_unit": 0.0, "dimensions_of_bonding": 3, "is_polar": true, "nearest_neighbours_Å": {"As–As": 2.47, "Mn–As": 2.54, "Ca–As": 3.04}, "neighbours": {"Ca": "8 As at 3.04 to 3.18 Å", "Mn": "4 As at 2.54 Å and 4 Mn (2 at 2.81 and 2 at 2.84 Å) [MnAs₄ tetrahedron, angles 104 to 113°]", "As1": "4 Mn at 2.54 Å and 4 Ca (1 at 3.15, 1 at 3.16 and 2 at 3.18 Å)", "As2": "3 As (1 at 2.47 and 2 at 2.84 Å) and 4 Ca (2 at 3.04 and 2 at 3.10 Å)"}, "shortest_distances_of_other_pairs_Å": {"Ca–Mn": 3.59}, "lowest_mixture_of_other_formulas": [{"formula": "CaMn2As2", "space_group": "P-3m1", "share_of_atoms": 0.625, "formation_energy_eV_per_atom": -0.918, "structure_is_from": "the Materials Project"}, {"formula": "CaAs3", "space_group": "P-1", "share_of_atoms": 0.25, "formation_energy_eV_per_atom": -0.675, "structure_is_from": "the Materials Project"}, {"formula": "CaAs", "space_group": "P-62m", "share_of_atoms": 0.125, "formation_energy_eV_per_atom": -1.288, "structure_is_from": "the Materials Project"}], "energy_above_that_mixture_meV_per_atom": 9}, "structure": {"cell": {"a": 5.69, "b": 21.201, "c": 5.63}, "sites": [["Ca", "8c", 0, 0.1094, 0], ["Mn", "8b", 0.25, 0.25, 0.2516], ["As", "8c", 0, 0.1765, 0.5016], ["As", "8d", 0.2171, 0, 0.2728]], "relaxed_in": "r²SCAN", "before_relaxation": {"source": "a calculated one from the Alexandria database", "space_group": "Fmm2", "cell": {"a": 5.487, "b": 20.902, "c": 5.478}, "sites": [["Ca", "8c", 0, 0.1142, 0], ["Mn", "8b", 0.25, 0.25, 0.2501], ["As", "8c", 0, 0.1801, 0.5002], ["As", "8d", 0.226, 0, 0.2679]]}}, "notes_on_the_results": {"notes": ["The states at the Fermi level are averaged over about 0.1 eV. Its bands overlap so little that this average may be what gives it most of them, so they and the Sommerfeld coefficient are only rough.", "Through its 8 As, Ca shares faces with 5 Ca, edges with 4 Mn, and corners with 8 Ca and 8 Mn. Through its 4 As, Mn shares edges with 4 Ca and 4 Mn, and corners with 8 Ca and 4 Mn (Mn–As–Mn 104°).", "The formation energy is relative to fcc Ca, antiferromagnetic δ-Mn (lower in r²SCAN than its usual form) and black As (not its usual form).", "Another structure of this formula, one built by analogy in space group P4/nmm, lies 16 meV per atom above the crystal.", "It has no gap, as the valence and conduction bands overlap, by at least 0.11 eV.", "Its bands, in r²SCAN, touch or overlap only slightly, and that functional can close a real gap."]}, "run_times": {"relaxation_and_ground_state": ["The learned potential PET-OMat, first guess at the structure, which DFT may not use (8 atoms): 9 s on 4 vCPUs (Intel Xeon).", "r²SCAN single point, 4 runs (8 atoms, spin-polarised): from 19 s (72 k-points) to 79 s (320 k-points, light settings) on 4 vCPUs (Intel Xeon), summing to 4.0 min.", "r²SCAN single point, 13 runs (spin-polarised): from 8 s (8 atoms, 256 k-points, light settings) to 64 s (32 atoms, 80 k-points, light settings) on 16 vCPUs, summing to 5.6 min.", "r²SCAN relaxation, 4 runs (8 atoms, spin-polarised): from 28 s (256 k-points, 8 steps) to 49 s (576 k-points, 5 steps) on 16 vCPUs, summing to 2.4 min.", "r²SCAN single point with band energies, 3 runs (8 atoms, 243 k-points, spin-polarised): from 22 s (bands at 24 k-points) to 41 s (bands at 30 k-points) on 16 vCPUs (Intel Xeon), summing to 97 s.", "Together these used 2.8 vCPU-hours."]}}